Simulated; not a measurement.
{"formula": "Hf2Rh3", "space_group": "C2/m", "property": "electric field gradients and quadrupole couplings", "method": {"name": "r²SCAN", "program": "dft", "known_error": "In our tests on 74 crystals, 83 quadrupole couplings of various elements lay typically 10% from the measured ones, and within 25% four times in five, though small ones can be far off."}, "notes": ["The gradients are for atoms at rest. Vzz is the tensor's principal value of largest size. A coupling is the size of eQVzz/h, for the isotope's tabulated quadrupole moment Q (Stone, IAEA, INDC(NDS)-0833, 2021). A site's number counts its element's sites in the structure's order.", "Spin–orbit coupling is left out, which can move the gradients at and beside Hf. In our tests it moved some heavy elements' by next to nothing, and Bi's in Bi₂Se₃ by over half."], "caution": "Some of these results are doubtful; see the notes after them.", "structure": {"cell": {"a": 14.685, "b": 4.28, "c": 5.572, "beta": 111.06}, "sites": [["Hf", "4i", 0.1966, 0, 0.1245], ["Hf", "4i", 0.4185, 0, 0.6586], ["Rh", "2a", 0, 0, 0], ["Rh", "2c", 0, 0, 0.5], ["Rh", "4i", 0.2048, 0, 0.6182], ["Rh", "4i", 0.3852, 0, 0.1476]], "relaxed_in": "r²SCAN", "starting_structure": "a guess, made by putting other elements into another crystal's structure, and relaxing or resizing it with learned potentials"}, "values": {"sites": {"Hf1": {"Vzz_1e21_V_per_m2": 9.53, "asymmetry": 0.34, "Vzz_axis": "at 85° to its shortest bond (to Rh)", "isotope": "177Hf", "quadrupole_coupling_size_MHz": 777, "highest_NQR_line_MHz": 165}, "Hf2": {"Vzz_1e21_V_per_m2": -1.87, "asymmetry": 0.35, "Vzz_axis": "at 63° to its shortest bond (to Rh)", "isotope": "177Hf", "quadrupole_coupling_size_MHz": 152, "highest_NQR_line_MHz": 32.2}, "Rh1": {"Vzz_1e21_V_per_m2": -11.1, "asymmetry": 0.77}, "Rh2": {"Vzz_1e21_V_per_m2": 9.66, "asymmetry": 0.41}, "Rh3": {"Vzz_1e21_V_per_m2": -7.42, "asymmetry": 0.32}, "Rh4": {"Vzz_1e21_V_per_m2": 4.47, "asymmetry": 0.67}}}, "ground_state": {"method": "r²SCAN", "program": "dft", "energy_above_hull_meV_per_atom": 0, "magnetic_order": "none"}, "notes_on_the_results": {"notes": ["At Rh1, Rh2, Rh3 and Rh4, a coarser mesh of k-points may change the gradient by up to a quarter, or by 0.04 × 10²¹ V/m² where it is small."]}, "run_times": {"this_property": ["r²SCAN single point with electric field gradients, 2 runs (10 atoms): 34 s (1,125 k-points) and 65 s (2,560 k-points) on 16 vCPUs (AMD EPYC)."]}}